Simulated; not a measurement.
{"formula": "Mn2Ir6B", "space_group": "Fm-3m", "property": "optical response and colour of a metal", "method": {"name": "r²SCAN", "program": "dft", "known_error": "In our tests on 21 metals, its reflectance near 633 nm missed the measured one by 4 percentage points in the median, but by 19 to 28 in copper, TiN and AuAl₂, and in an earlier test by 38 in VN."}, "notes": ["The spectrum is that of independent particles, without local fields or spin–orbit coupling. The free electrons' damping isn't calculated, but taken as 0.1 eV. The transitions between bands are smeared by 0.1 eV, and their lifetimes, which would smooth peaks and dips, are left out.", "A reflectance is a flat surface's at normal incidence, and the colour is that of its mirror reflection in daylight. They and ε are means over polarisations. The film is free-standing and has that mean ε, and the sunlight is AM1.5G. The sphere is far smaller than the wavelength, and a value for a range is a mean over photon energy. The dip is the lowest clear local minimum from 390 to 750 nm, and its place is only rough.", "These are the figures of the magnetic order that is given, and can change much with that order. The plasma energy and colour can be far off if the moments are false. Its magnetic order, with its orbitals, has less symmetry than the structure, and so adds to any difference between polarisations. Domains, or warmth, would average that part out.", "The lowest plasmon is taken as the first energy at which ε₁ rises through zero with an ε₂ under 2, or under 5 if that zero is sharp.", "The remaining notes are on the crystal's structure and ground state.", "r²SCAN can give a metal moments that are too large, or that the real one lacks, and can choose the wrong order."], "values": {"unscreened_plasma_energy_of_free_electrons_eV": 3.98, "polarisation_of_plasmon_and_onset": "in the direction in which the crystal conducts best", "lowest_plasmon_eV": null, "interband_onset_eV": null, "reflectance_percent": {"450 nm": 58, "550 nm": 56, "633 nm": 58, "650 nm": 59}, "permittivity_at_633_nm": {"ε1": -2.9, "ε2": 23}, "dip_in_reflectance": {"wavelength_nm": 530, "reflectance_percent": 56}, "interband_ε2": {"0.5 eV": 138, "0.75 eV": 88, "1 eV": 51, "1.25 eV": 39, "1.5 eV": 28, "2 eV": 23, "3 eV": 20, "5 eV": 7.4}, "plasmonic_quality_−ε1/ε2_at_633_nm": 0.13, "colour_CIELAB": {"L*": 80, "a*": 2, "b*": -1, "C*": 2}, "sunlight_absorbed_by_an_opaque_piece_percent": 34, "daylight_through_a_10_nm_film_percent": 19, "width_of_hyperbolic_range_eV": null, "absorption_of_a_small_sphere_in_water_um2_per_um3": {"400 to 700 nm": 12, "700 to 1350 nm": 3.9}, "mean_interband_ε2_from_800_to_2500_nm": 62}, "structure": {"cell": {"a": 7.885}, "sites": [["Mn", "8c", 0.25, 0.25, 0.25], ["Ir", "24e", 0.2603, 0, 0], ["B", "4a", 0, 0, 0]], "relaxed_in": "r²SCAN", "starting_structure": "a calculated one from the Alexandria database"}, "ground_state": {"method": "r²SCAN", "program": "dft", "energy_above_hull_meV_per_atom": 35, "magnetic_order": "antiferromagnetic"}, "notes_on_the_results": {"notes": ["The free electrons' plasma energy is 3.98 eV (4.1 along a, 4.1 along b and 3.6 along c). The plasmon is given for light polarised in the direction in which the crystal conducts best. That polarisation's ε₁ first rises through zero at 12.04 eV, but with an ε₂ of 2.8 that is too damped to count as a plasmon. With such a loss a zero counts only if its width is under a fifth of its energy, and this one's width is 7.41 eV. That polarisation has no plasmon up to 24 eV.", "For light polarised in the direction in which the crystal conducts best, the ε₂ of the transitions between bands is already over 1 at 0.3 eV, the lowest energy that is looked at, so no onset is given.", "The absorption of a small sphere of it in water has no strong, clear peak between 0.5 and 5 eV, but rises to 71 μm² per μm³ by 5 eV. The sphere's plasmon needs ε₁ near −3.5 and a small ε₂.", "From 2.16 eV to 2.45 eV, ε₁ is negative for one polarisation and positive for another. But to count as hyperbolic it has to be larger in size than ε₂ in both, and no such range is 0.05 eV wide. Within that stretch it comes nearest at 2.26 eV, where ε is −0.94 + 22i along a and 1.0 + 24i along c.", "The order of its spins splits polarisations that the structure makes alike, so its contrast between polarisations and any hyperbolic range may owe something to that order, and aren't given as values."]}, "run_times": {"this_property": ["r²SCAN single point with independent-particle optics (18 atoms, 392 k-points, 196-point k-mesh for the optics, 295 bands, k·p interpolation between the k-points, spin-polarised): 2.2 min on 16 vCPUs (AMD EPYC)."]}}